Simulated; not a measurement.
{"formula": "Sr2Hf3O8", "space_group": "C2/m", "property": "lattice thermal conductivity", "of": {"temperature_K": 300}, "method": {"name": "the phonons' Boltzmann equation with three-phonon, four-phonon and isotope scattering, and wave-like tunnelling between branches, on forces from r²SCAN", "program": "The DFT code, phono3py 4.13 and FourPhonon 1.3, with our own scripts for the force constants", "known_error": "In our test of r²SCAN near 300 K on 44 crystals that are bonded in three dimensions, it lay typically 13% above single crystals' measured values and 50% above polycrystals', and one in ten was off by a factor of 2."}, "notes": ["The crystal is taken as perfectly ordered, and any mixing of its elements on one kind of site, as in a solid solution, would usually lower the conductivity, and greatly if their masses differ widely.", "The conductivity is a mean over directions, for the perfect lattice as it is at 0 K, whether or not that survives to this temperature.", "The force constants were fitted to the forces in 108 randomly displaced supercells, with Born charges found by perturbation theory with r²SCAN.", "The strongest bonds set the cubic forces' share, which says little of a loosely held atom.", "The carriers' medians are weighted by the heat that each mode carries, and that of the free path needn't be the product of the other two. These medians follow whichever modes still carry the heat, so more scattering can raise them.", "Branches are counted from the lowest at each wavevector.", "The phonons' mesh has 630 wavevectors, and a listed mode's share of the heat is that of all its equivalent wavevectors together. The modes nearest Γ also stand for the longer waves that the mesh misses, so their shares, and those of the lowest frequencies, depend on the mesh.", "Tunnelling between branches is in the conductivity, and is left out of the shares of the heat and of the medians.", "The grains' walls are taken to scatter every phonon. The values by axis within one grain have the bulk crystal's tunnelling.", "An element's sites are numbered in the order in which the structure lists them.", "Wavevectors q are in the reciprocal axes of the conventional cell.", "The values leave out spin–orbit coupling.", "The remaining notes are on the crystal's structure and ground state.", "The gap in r²SCAN is typically 20 to 30% too narrow, by our tests."], "values": {"conductivity_W_per_m_K": 7.0, "conductivity_by_axis_W_per_m_K": {"a": 5.4, "b": 7.3, "c": 8.5}, "principal_conductivities_W_per_m_K": [5.2, 7.3, 8.5], "isotopically_pure_conductivity_W_per_m_K": 7.0, "conductivity_in_100_nm_grains_W_per_m_K": 3.9, "conductivity_by_axis_within_one_100_nm_grain_W_per_m_K": {"a": 2.9, "b": 4.3, "c": 4.8}, "frequency_below_which_heat_is_carried_in_100_nm_grains_cm-1": {"50%": 63, "90%": 191}, "percent_of_heat_by_the_lowest_three_branches_in_100_nm_grains": 67, "lattice_thermal_diffusivity_mm2_per_s": 3.2, "isochoric_heat_capacity_MJ_per_m3_K": 2.17, "heat_carriers": {"median_free_path_nm": 73, "median_speed_km_per_s": 2.6, "median_lifetime_ps": 25, "percent_of_heat_capacity_that_carries_half_the_heat": 0.58}, "frequency_below_which_heat_is_carried_cm-1": {"50%": 48, "90%": 136}, "percent_of_heat_by_frequency_cm-1": {"0 to 25": 13, "25 to 50": 40, "50 to 75": 23, "75 to 100": 8, "100 to 125": 4, "125 to 150": 4, "150 to 175": 2, "175 to 200": 1, "200 to 225": 1, "over 225": 4}, "percent_of_heat_by_branch": {"1": 25, "2": 29, "3": 27, "4": 2, "5": 2, "6": 2, "7 to 39": 13}, "modes_that_carry_the_most_heat": [{"branch": 3, "at": "q = (1/5, 0, 0)", "equivalent_wavevectors": 2, "frequency_cm-1": 28, "speed_km_per_s": 4.6, "lifetime_ps": 130, "percent_of_heat": 4.0}, {"branch": 3, "at": "q = (0, 0, 1/9)", "equivalent_wavevectors": 2, "frequency_cm-1": 39, "speed_km_per_s": 5.4, "lifetime_ps": 65, "percent_of_heat": 3.4}, {"branch": 3, "at": "q = (0, 1/7, 0)", "equivalent_wavevectors": 2, "frequency_cm-1": 42, "speed_km_per_s": 5.6, "lifetime_ps": 45, "percent_of_heat": 2.8}, {"branch": 1, "at": "q = (1/5, 0, −1/9)", "equivalent_wavevectors": 2, "frequency_cm-1": 18, "speed_km_per_s": 2.6, "lifetime_ps": 200, "percent_of_heat": 2.5}, {"branch": 3, "at": "q = (1/5, 1/7, 0)", "equivalent_wavevectors": 4, "frequency_cm-1": 48, "speed_km_per_s": 5.2, "lifetime_ps": 28, "percent_of_heat": 2.4}, {"branch": 3, "at": "q = (1/5, 1/7, −1/9)", "equivalent_wavevectors": 4, "frequency_cm-1": 56, "speed_km_per_s": 5.1, "lifetime_ps": 30, "percent_of_heat": 2.4}, {"branch": 2, "at": "q = (1/5, 1/7, 0)", "equivalent_wavevectors": 4, "frequency_cm-1": 27, "speed_km_per_s": 2.9, "lifetime_ps": 81, "percent_of_heat": 2.2}, {"branch": 3, "at": "q = (1/5, 0, −1/9)", "equivalent_wavevectors": 2, "frequency_cm-1": 42, "speed_km_per_s": 5.4, "lifetime_ps": 42, "percent_of_heat": 2.2}], "heat_capacity_weighted_anharmonic_linewidth_percent_of_frequency": 1.9, "cubic_forces_at_classical_thermal_displacements_percent_of_harmonic": 15, "four_phonon_percent_of_heat_carrying_phonons_scattering": 4, "tunnelling_percent_of_conductivity": 4}, "structure": {"cell": {"a": 11.859, "b": 6.515, "c": 5.451, "beta": 110.71}, "sites": [["Sr", "4i", 0.2798, 0, 0.8409], ["Hf", "2a", 0, 0, 0], ["Hf", "4h", 0, 0.2629, 0.5], ["O", "4i", 0.0961, 0, 0.4071], ["O", "4i", 0.3969, 0, 0.5445], ["O", "8j", 0.1027, 0.2169, 0.8912]], "relaxed_in": "r²SCAN", "starting_structure": "a calculated one from the Alexandria database"}, "ground_state": {"method": "r²SCAN", "program": "dft", "energy_above_hull_meV_per_atom": 69, "magnetic_order": "none"}, "notes_on_the_results": {"notes": ["The direction of the lowest principal value lies 5° from the normal to b and c.", "The conductivity would be 4% higher without four-phonon scattering, and unchanged in the relaxation-time approximation.", "Our own correction for the longest sound waves, which phono3py's mesh samples poorly, gives 16% of the conductivity.", "Tunnelling isn't calculated again for the mean values without four-phonon scattering, with one isotope of each element and in grains, but is held at 0.26 W/(m K).", "By the fitted force constants, the lowest optical mode at Γ is 89 cm⁻¹, moving the atoms mostly along a, with 82% of its kinetic energy on Hf (82% on Hf2) and 15% on Sr; and the lowest mode of the waves that double the cell, at the zone-boundary point q = (1, 0, 0), is 48 cm⁻¹, moving the atoms mostly along b, with 84% of its kinetic energy on Hf (63% on Hf2 and 20% on Hf1) and 14% on O.", "A separate calculation of its harmonic spectrum, by frozen waves, found no imaginary mode at its own wavevectors."]}, "run_times": {"this_property": ["Drawing of randomly displaced supercells: 2 s on 4 vCPUs (AMD EPYC).", "r²SCAN single point, 72 runs: from 13 s (39 atoms, 4 k-points) to 46 s (65 atoms, 4 k-points) on 4 vCPUs (AMD EPYC), summing to 33 min.", "r²SCAN single point, 40 runs: from 10 s (52 atoms, 2×2×2 k-mesh) to 30 s (65 atoms, 12 k-points) on 16 vCPUs (AMD EPYC), summing to 11 min.", "r²SCAN DFPT permittivity and Born charges with their ground state (13 atoms, 48 k-points, further k-points of its own for the field's response): 15 s on 16 vCPUs (AMD EPYC).", "phono3py and FourPhonon, phonon Boltzmann transport with three-phonon scattering and randomly sampled four-phonon processes, after a fit of force constants to given forces (13 atoms, 630 three-phonon q-points): 5.0 min on 16 vCPUs (Intel Xeon).", "Together these used 6.4 vCPU-hours."]}}